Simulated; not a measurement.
{"formula": "BaInCrF6", "space_group": "P3m1", "property": "magnetocrystalline anisotropy and orbital moments", "method": {"name": "r²SCAN with spin–orbit coupling, in the projected form, by second variation", "program": "dft", "known_error": "On insulators with first-row d³ or high-spin d⁵ ions in our tests, it missed the measured anisotropy by up to 0.35 meV per magnetic atom. On eight of those in the DFT code, second variation missed by up to 0.13 meV, which was half of that crystal's measured value, and gave the wrong sign for one with a tiny anisotropy. r²SCAN has no unique form for spins that can tilt. On 60 random magnets with small cells, in the DFT code but with older PAW data and coarser k-meshes, the spin–orbit part in its multicollinear form, which we trust less, differed from the projected form's by a median of 21%, and had the other sign for 6. In the projected form, second variation came within 10% of self-consistent runs for 56 of the 58 of those that had both."}, "notes": ["These values belong to the calculated collinear order, which may well not be the real one, and another order would have others.", "The anisotropy is for 0 K, and includes the dipolar energy. We haven't tested the orbital moments against measurements.", "The remaining notes are on the crystal's structure and ground state.", "In our tests on five chlorides and bromides, the gap in r²SCAN with a U was up to 1.5 eV too narrow. We have tested no fluoride, whose gap may be several eV too narrow.", "r²SCAN+U can choose the wrong magnetic order, or give one to a crystal that really has none."], "caution": "Some of these results are doubtful; see the notes after them.", "structure": {"cell": {"a": 5.759, "c": 4.664}, "sites": [["Ba", "1a", 0, 0, 0], ["In", "1b", "1/3", "2/3", 0.4642], ["Cr", "1c", "2/3", "1/3", 0.6825], ["F", "3d", 0.5083, 0.4917, 0.9132], ["F", "3d", 0.8323, 0.1677, 0.4713]], "relaxed_in": "r²SCAN+U (U = 1 eV on Cr)", "starting_structure": "a calculated one from the Alexandria database"}, "values": {"anisotropy_constant_MJ_per_m3": 0.057, "anisotropy_energy_meV_per_magnetic_atom": 0.047, "easy_axis": "c", "direction_is_clear_of_the_known_error": false, "spin_magnetisation_T": 0.26, "orbital_moments_μB": {"spins along c": {"Cr": -0.025}, "spins along a": {"Cr": -0.024}}}, "ground_state": {"method": "r²SCAN+U", "program": "dft", "energy_above_hull_meV_per_atom": 44, "magnetic_order": "ferromagnetic", "kind_of_order_is_decided_in_this_method": false}, "notes_on_the_results": {"notes": ["Spin–orbit coupling is added to the collinear state by second variation. In r²SCAN the spin moments within atomic spheres are Cr 2.39 μB. This calculation leaves out the U, so its moments and gap differ from the ground state's. Without spin–orbit coupling, and on a rough k-mesh, the gap is about 3.1 eV.", "The easy axis comes out as c. Spins at right angles to it, along a, cost 0.047 meV per magnetic atom more, so K = 0.057 MJ/m³. K is less than semilocal functionals usually miss by in an insulator, so which direction is easier isn't settled.", "In meV per magnetic atom, the energy along a less that along c is made of +0.044 from spin–orbit coupling in second variation and +0.004 from the dipolar fields between the atoms (without a sample's shape). Half the change in each element's spin–orbit energy is Ba −0.001, In −0.001, Cr +0.046, F +0.001. That splits what two elements cause together equally between them, and would add up to the first part if second order were exact.", "Orbital moments are means over a site's atoms, projected on orthogonalised (Löwdin) atomic orbitals, in second variation, and positive where parallel to the atom's spin.", "The anisotropy field 2|K|/M would be 0.55 T and the hardness 1.02, but no field, magnetic hardness or energy product is given as a value, since K's sign isn't settled.", "The dipolar part is summed over the spin density of the run without spin–orbit coupling. It leaves out each atom's field on itself, taking an atom to be all the points that lie nearest to it. With touching spheres as the atoms, it would be +0.008 meV per magnetic atom, in place of +0.004.", "In its projected form, r²SCAN sees the spin density only along the direction that is being tested, so a tilt of the spins away from that direction has no exchange field.", "The finest k-mesh has 640 points, with a smearing of 0.05 eV. The directions are compared by their free energies at that smearing. The PAW data and the cutoff, of 627 eV, are the defaults of the DFT code.", "The remaining notes are on the crystal's structure and ground state.", "The magnetic order is undecided, since the lowest states are too close to rank with confidence.", "The gap depends on the order: in r²SCAN+U and on the same k-points, another state, with opposed spins and no net moment, has a gap that is 0.14 eV wider."]}, "run_times": {"this_property": ["r²SCAN single point (9 atoms, 80 k-points, spin-polarised): 12 s on 4 vCPUs (Intel Xeon).", "NumPy and SciPy, dipolar sum over the spin density: 6 s on 4 vCPUs (Intel Xeon).", "r²SCAN single point with force-theorem magnetic anisotropy, continued from the converged state (9 atoms, 80 k-points, 640-point k-mesh for the non-self-consistent bands, spin-polarised): 88 s on 4 vCPUs (Intel Xeon).", "Together these used 7.1 vCPU-minutes."]}}